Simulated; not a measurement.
{"formula": "Y3Rh3Si2", "space_group": "Pnma", "property": "orbital make-up of the electronic states", "method": {"name": "r²SCAN, with Löwdin's projections of the states", "program": "our DFT code", "known_error": "In our tests on 61 crystals, our DFT code and VASP agreed within 0.05 eV on a centre and 1 point on a share nine times in ten, but another choice of orbitals often changes a share by 10 to 60% of itself, and typically moves a centre by 0.1 eV, or by 0.3 for an early metal's d and 0.7 for a metal's p."}, "notes": ["Our DFT code projects the states on free atoms' orbitals, made orthogonal by Löwdin's method, and our own script averages over energy, so counts and shares are approximate.", "A shell's centre is the mean energy of the middle 80% of its filled states, over all its element's atoms, and its marks are the means around their 10% and 90% points. Its count includes its share of the bonds, so a formally empty shell has one too.", "Energies are from the Fermi level, and states are counted down to −12 eV, or −17 for Y 4d and Si 3p. A shell may have gaps between its marks, so its centre is a mean and needn't be a level. Weight in a distant band can pull a mark far out, and the centre too.", "Densities of states are of both spins, and are converged to about 5%, except beside narrow peaks and in dips. Those at the Fermi level are averaged over about 0.1 eV, so beside a steep edge they take in its tail.", "The rest of the states lies in shells that aren't named, such as most elements' outer s, or in no orbital, as between the atoms. Most metals' empty p shells aren't projected on, so their neighbours' counts and shares take in part of that weight.", "The d shell of Y is wide enough to take in part of the neighbours' states, so its weight in the filled states and at the Fermi level can be too high."], "structure": {"cell": {"a": 7.544, "b": 14.699, "c": 5.539}, "sites": [["Y", "4c", 0.168, 0.25, 0.1099], ["Y", "8d", 0.0272, 0.1072, 0.636], ["Rh", "4c", 0.3205, 0.25, 0.5877], ["Rh", "8d", 0.1661, 0.0379, 0.1006], ["Si", "8d", 0.1248, 0.6018, 0.8713]], "relaxed_in": "r²SCAN", "starting_structure": "a calculated one from the Alexandria database"}, "values": {"filled_shells": {"Y 4d": {"electrons_per_atom": 2.0, "centre_eV": -2.35, "lower_mark_eV": -5.9, "upper_mark_eV": -0.3}, "Rh 4d": {"electrons_per_atom": 8.4, "centre_eV": -2.71, "lower_mark_eV": -4.4, "upper_mark_eV": -1.3}, "Si 3p": {"electrons_per_atom": 2.9, "centre_eV": -3.37, "lower_mark_eV": -5.0, "upper_mark_eV": -0.7}}, "states_at_the_fermi_level_per_eV_per_atom": 0.5, "mean_states_per_eV_per_atom_in_ranges_from_the_fermi_level": {"−1.5 to 0 eV": 0.58, "−0.3 to 0 eV": 0.52, "0 to 0.3 eV": 0.5, "0 to 1.5 eV": 0.61}, "shares_at_the_fermi_level_percent": {"Y 4d": 45, "Rh 4d": 23, "Si 3p": 16, "the rest": 16}, "states_at_the_fermi_level_per_eV_per_atom_of_its_element": {"Y 4d": 0.6, "Rh 4d": 0.31, "Si 3p": 0.32}}, "ground_state": {"method": "r²SCAN", "program": "our DFT code", "energy_above_hull_meV_per_atom": 0, "magnetic_order": "none"}, "notes_on_the_results": {"notes": ["Within 1.5 eV of the Fermi level the density of states, per eV and atom and averaged over about 0.1 eV, is highest (0.96) at +1.15 eV. Within 1.5 eV of the Fermi level it is lowest (0.43) at −1.20 eV."]}, "run_times": {"this_property": ["Our DFT code, r²SCAN single point with density of states (32 atoms, 105 k-points, 540-point k-mesh for the density of states): 3.2 min on 16 vCPUs (Intel Xeon)."]}}